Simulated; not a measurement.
{"formula": "MnCuAuZn", "space_group": "F-43m", "property": "magnetocrystalline anisotropy and orbital moments", "method": {"name": "r²SCAN with spin–orbit coupling, by second variation with a local stand-in for r²SCAN's exchange–correlation kernel in the spins' response", "program": "dft", "known_error": "We haven't tested its orbital moments against measurements."}, "notes": ["Orbital moments are means over a site's atoms, within atomic spheres, in second variation, and positive where parallel to the atom's spin.", "The finest k-mesh has 729 points, with 45 empty bands and a smearing of 0.1 eV.", "The remaining notes are on the crystal's structure and ground state.", "r²SCAN can give a metal moments that are too large, or that the real one lacks, and can choose the wrong order."], "values": {"anisotropy_constant_MJ_per_m3": null, "spin_magnetisation_T": 0.84, "orbital_moments_μB": {"spins along a": {"Mn": -0.013, "Cu": 0.003, "Au": 0.031}}}, "structure": {"cell": {"a": 6.148}, "sites": [["Mn", "4a", 0, 0, 0], ["Cu", "4c", 0.25, 0.25, 0.25], ["Au", "4d", 0.75, 0.75, 0.75], ["Zn", "4b", 0.5, 0.5, 0.5]], "relaxed_in": "r²SCAN", "starting_structure": "a calculated one from the Open Quantum Materials Database"}, "ground_state": {"method": "r²SCAN", "program": "dft", "energy_above_hull_meV_per_atom": 59, "magnetic_order": "ferromagnetic"}, "notes_on_the_results": {"notes": ["Spin–orbit coupling is added to the collinear state by second variation. In r²SCAN the spin moments within atomic spheres are Mn 4.04, Cu 0.04, Au 0.07, Zn −0.03 μB.", "The crystal and its order are cubic, so to second order in the coupling no direction is favoured. The fourth-order constant that is left isn't calculated. In a metal it is usually some hundredths of a MJ/m³, but can be much more where an atom has a large orbital moment."]}, "run_times": {"this_property": ["r²SCAN single point with force-theorem magnetic anisotropy (4 atoms, 9×9×9 k-mesh, spin-polarised): 20 s on 4 vCPUs (AMD EPYC)."]}}